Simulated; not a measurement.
{"material": "Cr₃Si on 6H-SiC(0001)", "family": "contacts to silicon carbide", "design": {"semiconductor": "6H-SiC", "face": "(0001)", "contact": "Cr3Si"}, "name": "Cr₃Si on 6H-SiC(0001)", "semiconductor": "6H-SiC", "semiconductor_face": "(0001)", "contact": "Cr3Si", "contact_structure": "A15", "contact_space_group": "Pm-3n", "spin": "none, so any magnetic order is left out", "terminating_element": null, "segregated_element": null, "method": "Periodic cells of alternating semiconductor and contact, each with two interfaces and its own orientation of the contact, which takes the strain. The learned potential PET-MAD chose each cell's endings and arrangement. Our DFT code then relaxed all but the semiconductor's middle in r²SCAN (PAW, 480 eV). A barrier joins r²SCAN's Fermi level to the bulk's HSE06 band edges through the electrostatic potential in that middle, with spin–orbit coupling in the valence edge. It is the named face's, and the interface energy is the mean of that face's and the opposite one's. The interface energy is against the bulk semiconductor and the strained contact, whose strain energy is the learned potential's, at the chemical potentials given, and against the pure element for any added atoms. A relaxation has settled once its forces are under 0.12 eV/Å and the next step promises under 0.03 eV, or once they are under 0.35 eV/Å and two steps have gained under 0.03 eV.", "check_against_measurements": {"summary": "This method failed its comparison with measurements on such contacts. Against 8 published barriers of cleanly laid or reacted contacts on bare 6H-SiC, it was 0.39 eV off (root mean square), and 0.18 eV too high on average. Seven more, on oxygen-covered 3C-SiC, were 0.71 eV too low. Over all 15, the difference between two contacts was 0.51 eV off, which is worse than the 0.41 eV of predicting none, and had the right sign in only 12 of 23 pairs that differ by 0.2 eV or more. Most compounds, and interface energies, are unchecked. The calculated gaps are 0.11 to 0.14 eV under the measured ones in Hara's thesis (Kyoto University). So these values are this method's, and aren't known to be a real contact's.", "properties": {}}, "notes": ["with one cell, the barrier is that of the arrangement found, and another search could give a different one", "on this polar face the barrier is rough, as the potential's slope in the semiconductor's middle is followed in a straight line to the face", "every interface is clean and at 0 K; the search lets the outer 3 to 4 Å of each crystal mix, which for a reactive metal can take up most or all of the contact, as that may be only 11 Å thick", "the search is short and can miss the lowest arrangement, and the barriers have no image lowering or band bending", "the k-mesh is shifted to leave out the zone's centre, so states at a band's very edge aren't sampled; a negative barrier means that the Fermi level lies in the band, and its size is rough", "VASP supplied the band edges' small steps from the k-mesh to the true extrema, and the spin–orbit shift", "the search could add or remove outer atoms, so the element that meets the contact needn't be the one that usually ends this face"], "electron_barrier_eV": 1.58, "hole_barrier_eV": 1.32, "hse06_band_gap_eV": 2.91, "interface_energy_J_per_m2": 2.73, "values_are": "means over the cells", "cells_without_a_result": 0, "barrier_standard_error_eV": 0.27, "barrier_standard_error_is": "from the 0.27 eV by which such a contact's cells usually scatter", "chemical_potentials_against_the_elements_eV": {"Si": -0.36, "C": -0.36, "Cr": -0.35}, "cells": [{"contact_face": "(111)", "contact_strains_percent": [-2.9, -2.9], "area_angstrom2": 32.8, "formula": "C29Cr27Si42", "electron_barrier_eV": 1.58, "hole_barrier_eV": 1.32, "interface_energy_J_per_m2": 2.73, "rough_electron_barrier_at_the_opposite_face_eV": 1.02, "k_mesh": [6, 6, 1], "largest_force_eV_per_angstrom": 0.125, "relaxation_settled": true, "thickest_mixed_layer_angstrom": 0.0, "contact_atoms": 37, "contact_atoms_over_3.6_angstrom_from_the_semiconductors": 21, "structure_from_the_learned_potential": {"lattice_angstrom": [[6.153, 0.0, 0.0], [-3.077, 5.329, 0.0], [0.592, -0.461, 32.24]], "species": ["Cr", "Cr", "Cr", "Si", "Cr", "Cr", "Cr", "Si", "Cr", "Cr", "Cr", "Si", "Si", "Si", "Si", "Si", "C", "C", "C", "C", "Si", "Si", "Si", "Si", "C", "C", "C", "C", "Si", "Si", "Si", "Si", "C", "C", "C", "C", "Si", "Si", "Si", "Si", "C", "C", "C", "C", "Si", "Si", "Si", "Si", "C", "C", "C", "C", "Si", "Si", "Si", "Si", "C", "C", "C", "C", "Si", "Si", "Si", "Si", "C", "C", "C", "C", "Si", "Si", "Si", "Si", "C", "Si", "Cr", "Cr", "Cr", "Si", "Cr", "Cr", "Cr", "Si", "Cr", "Cr", "Cr", "Si", "Cr", "Cr", "Cr", "Si", "Cr", "Cr", "Cr", "Si", "Cr", "Cr", "Cr", "Si"], "cartesian_positions_angstrom": [[5.377, 1.328, -13.97], [2.313, 3.994, -13.97], [1.536, 0.007, -13.97], [3.076, 1.777, -13.225], [-1.553, 3.535, -12.678], [0.762, 4.906, -12.68], [0.789, 2.215, -12.679], [-0.002, 0.0, -12.055], [2.202, 0.468, -11.228], [4.644, 1.673, -11.226], [2.382, 3.188, -11.228], [0.001, 3.555, -10.871], [-2.013, 4.196, -9.822], [0.451, 1.491, -9.822], [1.563, 4.976, -9.822], [3.073, 1.777, -9.544], [-1.606, 4.366, -7.902], [1.506, 4.535, -7.902], [0.097, 1.756, -7.902], [3.075, 1.776, -7.734], [-1.486, 2.628, -7.245], [1.541, 2.729, -7.245], [-0.059, 5.299, -7.246], [-0.001, -0.0, -7.225], [-0.001, -0.0, -5.338], [4.636, 2.65, -5.351], [3.052, -0.013, -5.35], [1.538, 2.691, -5.35], [1.529, 4.451, -4.713], [3.076, 1.776, -4.732], [-1.544, 4.428, -4.713], [0.012, 1.778, -4.713], [1.538, 4.441, -2.831], [3.077, 1.776, -2.831], [-1.538, 4.441, -2.831], [0.0, 1.776, -2.831], [0.0, 3.553, -2.204], [1.538, 0.888, -2.204], [3.077, 3.553, -2.204], [4.615, 0.888, -2.204], [0.0, 3.553, -0.317], [1.538, 0.888, -0.317], [3.077, 3.553, -0.317], [4.615, 0.888, -0.317], [0.0, 0.0, 0.314], [4.615, 2.664, 0.314], [3.077, 0.0, 0.314], [1.538, 2.664, 0.314], [0.0, 0.0, 2.206], [4.615, 2.664, 2.206], [3.077, 0.0, 2.206], [1.538, 2.664, 2.206], [0.0, 3.553, 2.831], [1.538, 0.888, 2.831], [3.077, 3.553, 2.831], [4.615, 0.888, 2.831], [0.001, 3.553, 4.718], [1.543, 0.884, 4.723], [3.074, 3.55, 4.725], [4.613, 0.898, 4.711], [1.539, 4.457, 5.339], [3.078, 1.772, 5.364], [-1.538, 4.436, 5.353], [0.002, 1.769, 5.338], [1.536, 4.485, 7.209], [-1.55, 4.414, 7.24], [0.003, 1.76, 7.22], [3.078, 1.763, 7.288], [1.534, 2.712, 7.779], [4.631, 2.643, 7.887], [-0.024, 5.293, 7.931], [3.087, 5.31, 7.944], [-1.368, 2.595, 9.779], [0.646, 3.111, 9.912], [-1.011, 4.944, 10.268], [3.048, 3.63, 10.386], [-0.25, 0.8, 10.427], [3.626, 1.315, 11.0], [1.328, 1.714, 11.722], [1.404, 4.42, 11.732], [-0.942, 3.131, 11.746], [-2.478, 4.87, 12.406], [2.924, 2.628, 13.023], [2.898, -0.011, 13.028], [5.174, 1.321, 13.031], [0.6, 3.089, 13.684], [1.359, 0.871, 14.347], [2.131, 4.87, 14.347], [-1.721, 3.535, 14.352], [3.665, 1.313, 15.005], [2.122, 3.094, 15.656], [-0.174, 4.414, 15.656], [-0.173, 1.767, 15.658], [-2.485, 4.87, 16.308], [4.432, 2.631, 16.977], [2.145, 1.319, 16.978], [4.424, -0.007, 16.977], [0.591, 3.092, 17.627]]}, "structure_relaxed_in_r2scan": {"lattice_angstrom": [[6.153, 0.0, 0.0], [-3.077, 5.329, 0.0], [0.634, -0.473, 32.297]], "species": ["Cr", "Cr", "Cr", "Si", "Cr", "Cr", "Cr", "Si", "Cr", "Cr", "Cr", "Si", "Si", "Si", "Si", "Si", "C", "C", "C", "C", "Si", "Si", "Si", "Si", "C", "C", "C", "C", "Si", "Si", "Si", "Si", "C", "C", "C", "C", "Si", "Si", "Si", "Si", "C", "C", "C", "C", "Si", "Si", "Si", "Si", "C", "C", "C", "C", "Si", "Si", "Si", "Si", "C", "C", "C", "C", "Si", "Si", "Si", "Si", "C", "C", "C", "C", "Si", "Si", "Si", "Si", "C", "Si", "Cr", "Cr", "Cr", "Si", "Cr", "Cr", "Cr", "Si", "Cr", "Cr", "Cr", "Si", "Cr", "Cr", "Cr", "Si", "Cr", "Cr", "Cr", "Si", "Cr", "Cr", "Cr", "Si"], "cartesian_positions_angstrom": [[5.374, 1.326, -13.96], [2.321, 3.988, -13.959], [1.537, 0.012, -13.962], [3.078, 1.777, -13.204], [-1.555, 3.532, -12.681], [0.759, 4.91, -12.681], [0.797, 2.214, -12.68], [-0.0, -0.003, -12.024], [2.225, 0.441, -11.205], [4.658, 1.707, -11.21], [2.343, 3.18, -11.204], [-0.001, 3.552, -10.895], [-2.005, 4.162, -9.828], [0.474, 1.513, -9.829], [1.528, 4.984, -9.828], [3.078, 1.776, -9.545], [-1.603, 4.364, -7.908], [1.504, 4.536, -7.909], [0.1, 1.759, -7.908], [3.077, 1.776, -7.742], [-1.488, 2.628, -7.243], [1.546, 2.727, -7.243], [-0.057, 5.304, -7.243], [-0.0, 0.0, -7.227], [0.0, 0.0, -5.339], [4.637, 2.65, -5.347], [3.052, -0.012, -5.347], [1.54, 2.691, -5.347], [1.53, 4.451, -4.713], [3.077, 1.776, -4.73], [-1.542, 4.428, -4.713], [0.013, 1.779, -4.713], [1.538, 4.441, -2.831], [3.077, 1.776, -2.831], [-1.538, 4.441, -2.831], [0.0, 1.776, -2.831], [0.0, 3.553, -2.204], [1.538, 0.888, -2.204], [3.077, 3.553, -2.204], [4.615, 0.888, -2.204], [0.0, 3.553, -0.317], [1.538, 0.888, -0.317], [3.077, 3.553, -0.317], [4.615, 0.888, -0.317], [0.0, 0.0, 0.314], [4.615, 2.664, 0.314], [3.077, 0.0, 0.314], [1.538, 2.664, 0.314], [0.0, 0.0, 2.206], [4.615, 2.664, 2.206], [3.077, 0.0, 2.206], [1.538, 2.664, 2.206], [0.0, 3.553, 2.831], [1.538, 0.888, 2.831], [3.077, 3.553, 2.831], [4.615, 0.888, 2.831], [-0.003, 3.553, 4.715], [1.538, 0.882, 4.721], [3.064, 3.55, 4.721], [4.604, 0.898, 4.708], [1.53, 4.461, 5.342], [3.07, 1.773, 5.364], [-1.547, 4.432, 5.349], [-0.005, 1.769, 5.33], [1.524, 4.487, 7.215], [-1.559, 4.41, 7.224], [-0.008, 1.759, 7.202], [3.068, 1.768, 7.298], [1.514, 2.708, 7.77], [4.631, 2.65, 7.871], [-0.041, 5.297, 7.947], [3.087, 5.313, 7.942], [-1.309, 2.674, 9.772], [0.687, 3.077, 9.918], [-0.922, 4.988, 10.334], [3.105, 3.656, 10.412], [-0.207, 0.748, 10.453], [3.69, 1.326, 11.051], [1.382, 1.697, 11.73], [1.442, 4.398, 11.746], [-0.888, 3.119, 11.762], [-2.432, 4.856, 12.435], [2.954, 2.619, 13.072], [2.955, -0.031, 13.064], [5.227, 1.318, 13.08], [0.642, 3.073, 13.709], [1.403, 0.862, 14.382], [2.179, 4.852, 14.382], [-1.672, 3.523, 14.386], [3.712, 1.298, 15.051], [2.165, 3.075, 15.711], [-0.127, 4.404, 15.717], [-0.131, 1.758, 15.708], [-2.443, 4.856, 16.363], [4.48, 2.62, 17.034], [2.19, 1.31, 17.035], [4.468, -0.021, 17.035], [0.635, 3.079, 17.695]]}}], "notes_on_the_results": {"notes": ["the chemical potentials given are in the middle of the range that the two crystals allow; the search could add or remove atoms at those, as if from a reservoir, and the interface energy includes what that gained; had the two crystals been their only source, with pure elements left over, the same cells would give about 3.1 J/m², or less if those elements reacted in turn"]}, "run_times": ["structure search with the learned potential PET-MAD (98 atoms): 709 s on 16 vCPUs (AMD EPYC).", "r²SCAN relaxation in our DFT code (98 atoms): 201 s on 16 vCPUs (AMD EPYC).", "r²SCAN single point in our DFT code (98 atoms): 405 s on 16 vCPUs (AMD EPYC)."]}